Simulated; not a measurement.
{"formula": "SrMgAu4Sn2", "space_group": "R-3m", "property": "orbital make-up of the electronic states", "method": {"name": "r²SCAN, with Löwdin's projections of the states", "program": "our DFT code", "known_error": "In our tests on 61 crystals, our DFT code and VASP agreed within 0.05 eV on a centre and 1 point on a share nine times in ten, but another choice of orbitals often changes a share by 10 to 60% of itself, and typically moves a centre by 0.1 eV, or by 0.3 for an early metal's d and 0.7 for a metal's p."}, "notes": ["Our DFT code projects the states on free atoms' orbitals, made orthogonal by Löwdin's method, and our own script averages over energy, so counts and shares are approximate.", "A shell's centre is the mean energy of the middle 80% of its filled states, over all its element's atoms, and its marks are the means around their 10% and 90% points. Its count includes its share of the bonds, so a formally empty shell has one too.", "Energies are from the Fermi level, and states are counted down to −12 eV, or −17 for Sn 5s and Sn 5p. A shell may have gaps between its marks, so its centre is a mean and needn't be a level. Weight in a distant band can pull a mark far out, and the centre too.", "Densities of states are of both spins, and are converged to about 5%, except beside narrow peaks and in dips. Those at the Fermi level are averaged over about 0.1 eV, so beside a steep edge they take in its tail.", "The rest of the states lies in shells that aren't named, such as most elements' outer s, or in no orbital, as between the atoms. Most metals' empty p shells aren't projected on, so their neighbours' counts and shares take in part of that weight.", "The empty d shell of Sr is projected on for the shares, and not for the counts.", "The d shell of Sr is wide enough to take in part of the neighbours' states, so its weight at the Fermi level can be too high.", "These states are calculated without spin–orbit coupling, which would split Au 5d and Sn 5p."], "values": {"filled_shells": {"Au 5d": {"electrons_per_atom": 9.7, "centre_eV": -4.91, "lower_mark_eV": -6.1, "upper_mark_eV": -3.6}, "Sn 5s": {"electrons_per_atom": 1.7, "centre_eV": -7.42, "lower_mark_eV": -9.5, "upper_mark_eV": -1.9}, "Sn 5p": {"electrons_per_atom": 3.2, "centre_eV": -3.29, "lower_mark_eV": -6.4, "upper_mark_eV": -0.6}}, "states_at_the_fermi_level_per_eV_per_atom": 0.31, "mean_states_per_eV_per_atom_in_ranges_from_the_fermi_level": {"−1.5 to 0 eV": 0.34, "−0.3 to 0 eV": 0.31, "0 to 0.3 eV": 0.3, "0 to 1.5 eV": 0.33}, "shares_at_the_fermi_level_percent": {"Sn 5p": 38, "Sr 4d": 16, "Au 5d": 11, "Sn 5s": 5, "the rest": 30}, "states_at_the_fermi_level_per_eV_per_atom_of_its_element": {"Sr 4d": 0.41, "Au 5d": 0.068, "Sn 5s": 0.059, "Sn 5p": 0.48}}, "structure": {"cell": {"a": 4.726, "c": 27.852}, "sites": [["Sr", "3a", 0, 0, 0], ["Mg", "3b", 0, 0, 0.5], ["Au", "6c", 0, 0, 0.1446], ["Au", "6c", 0, 0, 0.4003], ["Sn", "6c", 0, 0, 0.2467]], "relaxed_in": "r²SCAN", "starting_structure": "a calculated one from the Alexandria database"}, "ground_state": {"method": "r²SCAN", "program": "our DFT code", "energy_above_hull_meV_per_atom": 66, "magnetic_order": "none"}, "notes_on_the_results": {"notes": ["Within 1.5 eV of the Fermi level the density of states, per eV and atom and averaged over about 0.1 eV, is highest (0.43) at +1.10 eV. Within 1.5 eV of the Fermi level it is lowest (0.26) at +0.40 eV."]}, "run_times": {"this_property": ["Our DFT code, r²SCAN single point with density of states, 2 runs (8 atoms, 9×9×9 k-mesh, 16×16×16 k-mesh for the density of states): 26 to 35 s each on 16 vCPUs (AMD EPYC).", "Of these, the runs added for the analysis of the shells (methods run: r²SCAN) used 9.3 vCPU-minutes.", "Of these, the runs added for the analysis of the Fermi level (methods run: r²SCAN) used 6.9 vCPU-minutes.", "A calculation may also rest on runs that weren't added for it."]}}